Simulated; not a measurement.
{"material": "amorphous ZnSnO₃", "defect": "interstitial Co", "method": "These results are calculated by density functional theory, in the hybrid HSE06 unless a key names another functional. The film is modelled by 6 periodic cells, with no surface, which were chosen from 8 for a low energy and a wide gap. First the learned potential PET-MAD-S 1.6 quenched them from the melt at about 60 K/ps, with springs to keep hot anions from pairing. r²SCAN then aged each by keeping whichever of over 100 local disturbances lowered it, and r²SCAN+rVV10 relaxed it to zero stress. Plain r²SCAN then relaxed its atoms once more. Each site is a random hollow of a cell. The film only relaxes about the defect, and isn't melted or annealed with it, so an impurity that was there during growth may be bonded otherwise. The search can move the defect by a bond or more, and to another place at each charge. Our plane-wave PAW DFT code relaxed each charge at fixed volume and spin, first in r²SCAN (500 eV) from distorted starts and from the neighbouring charges' structures, and then in HSE06 (450 eV) from the best of those, and at some sites also from the bond that two holes make in the cell with nothing added, at the k-point (¼, ¼, ¼), with Γ too for the band edges. Spin–orbit coupling and zero-point motion are left out. Charged cells have Kumagai and Oba's correction, and vertical levels that of Gake et al., both in our own code, with the film's dielectric constants from perturbation theory in r²SCAN, at Γ in one to three of its cells. A carrier that is trapped away from the defect gets a point charge of its own, even in a neutral cell. Where such a neutral has one pair and no spin, the defect's point charge is shifted by the dipole of the ions' moves. With a distant carrier the correction is rough, and can be off by more than the error stated below.", "known_error": "In our tests, mostly on vacancies, H and main-group guests in oxides and nitrides, a site's thermodynamic level in HSE06 moved by 0.05 eV in VASP at the same structures (root mean square), by 0.2 in a cell four times as large, and by 0.2 with 60% more starts, which moved a mean of six sites by 0.1. Most hardly moved, and a few by 1 eV or more. Those starts moved HSE06's vertical levels by 0.4 eV, and formation energies in both HSE06 and r²SCAN by 0.2, apart from two sites in Si₃N₄. Where we compared them, HSE06's gaps of such cells lay from about 1.5 eV under measured ones (SiO₂ and AlN) to about 1 over (Nb₂O₅), so whether a level near an edge is in a real film's gap isn't settled.", "check_against_measurements": "In HSE06, eleven vertical levels in amorphous oxides were 0.9 eV from measured absorption, photoemission and detrapping energies (root mean square), which misses our bar of 0.6, though an absorption also has the attraction that these leave out. The error in a change was 1.2 eV, against 2.1 for predicting none. HSE06's thermodynamic levels in two silicate glasses failed against redox potentials in melts: under 80% of pairs were in order, and changes were worse than predicting none. A melt compensates each charge and these cells don't, and the errors follow the defect's charge, by about 1 eV for each unit.", "definitions": "A level is the Fermi level at which two relaxed charges are equal in energy, whatever barrier lies between them. A vertical level keeps the atoms of its first charge, and has no attraction between electron and hole. Each method's edges are its own highest filled and lowest empty levels of the same cell with nothing added. They can be tail states, and they and the film's own traps can lie on the miscoordinated atoms that a fast quench leaves. U is the level at which a charge gains an electron less that at which it loses one. It is given only at sites where every carrier is on or beside the defect, and the spin on the Co changes in both steps with no bond between anions made or broken, so its mean needn't be the difference of the mean levels. A carrier counts as spread if under about half of it lies in a sphere of 15 atoms' volume. So small a cell can't hold a shallow, hydrogen-like state. A state with no unpaired electron is spin-restricted. Each method has its own state of each charge, which is the lowest that it found before any correction, except that one with a spread carrier has to be 0.7 eV lower to count, and one with a carrier trapped elsewhere 0.5 eV. Charges that weren't tried can be lower, as the film itself can trap further carriers. A bond is any contact within 0.45 Å of the covalent radii's sum that no third atom bridges at over 80°. But two cations, or two anions, that have two N or O neighbours in common count as bonded only if they share a filled orbital near the gap. Formation energies have the Fermi level at the method's own valence edge, and exchange atoms with fcc Co. They leave out what the glass itself gained, where undoing the defect shows a gain. If the Co held all the change, its formal valence would be the charge. An atom's spin or share is that in its Voronoi cell. Where a state lists contacts between the film's cations, two that have an N or O neighbour in common appear only if they share a filled orbital near the gap. A real bond can be missing from that list.", "charges_tried": ["+4", "+3", "+2", "+1", "0"], "site": "2 of 6", "place_angstrom": [4.68, 1.55, 1.98], "the_host_cells_atoms_by_number_of_bonds_in_r2scan": {"O": {"3": 45, "4": 18}, "Sn": {"5": 6, "6": 15}, "Zn": {"3": 1, "4": 16, "5": 4}}, "structure_before_relaxing_made_from_the_r2scan_host": {"lattice_angstrom": [[10.832, 0.157, 0.045], [0.161, 10.828, 0.126], [0.05, 0.124, 10.786]], "positions_angstrom": {"O1": [7.28, -0.57, 0.47], "O2": [10.28, 3.53, 4.04], "O3": [2.62, 6.85, 2.33], "O4": [10.74, 2.54, 8.62], "O5": [5.34, 1.03, 0.39], "O6": [4.28, 2.23, 5.21], "O7": [0.46, 10.65, 7.97], "O8": [9.92, 6.3, 5.51], "O9": [4.39, 8.04, 4.31], "O10": [1.92, 6.47, 4.87], "O11": [2.83, 9.47, 8.55], "O12": [0.17, 2.83, 1.3], "O13": [7.66, 4.17, 1.11], "O14": [9.12, 6.74, 0.62], "O15": [7.57, 5.59, 3.53], "O16": [1.75, 1.35, 4.8], "O17": [0.41, 8.41, 3.28], "O18": [4.75, 5.29, 4.32], "O19": [4.87, 3.87, 10.19], "O20": [6.71, 4.65, 6.32], "O21": [9.94, 0.94, 10.78], "O22": [2.7, 4.18, 1.03], "O23": [7.06, 5.13, 9.09], "O24": [1.08, 6.51, 10.76], "O25": [10.76, 5.83, 2.49], "O26": [5.93, 1.9, 8.03], "O27": [9.7, 0.95, 5.51], "O28": [4.84, 3.27, 2.33], "O29": [9.82, 4.44, -0.44], "O30": [8.26, 7.7, 7.91], "O31": [2.02, 3.95, 3.64], "O32": [3.64, 6.99, 9.78], "O33": [3.99, 10.4, 5.9], "O34": [1.18, 4.23, 6.24], "O35": [2.93, 9.92, 3.08], "O36": [1.48, 7.09, 7.54], "O37": [-1.18, 8.91, 6.09], "O38": [4.21, 9.32, 0.66], "O39": [2.71, 1.56, 2.23], "O40": [9.89, 5.79, 8.17], "O41": [9.67, 9.1, 1.05], "O42": [6.54, 8.41, 2.37], "O43": [10.62, 8.41, 9.11], "O44": [4.95, 7.73, 7.36], "O45": [5.39, 0.21, 3.29], "O46": [6.78, 7.31, 10.35], "O47": [8.55, 10.86, 8.56], "O48": [5.07, 6.04, 1.7], "O49": [1.81, 4.07, 9.32], "O50": [3.94, 4.8, 7.3], "O51": [1.45, 9.39, 5.44], "O52": [8.63, 10.2, 3.62], "O53": [1.51, 9.02, 11.17], "O54": [6.7, 10.35, 6.12], "O55": [0.16, 11.2, 2.95], "O56": [2.75, 1.19, 10.45], "O57": [2.77, 1.43, 7.46], "O58": [6.71, 7.42, 5.26], "O59": [8.24, 1.8, 1.86], "O60": [7.07, 2.43, 4.32], "O61": [7.81, 2.42, 9.65], "O62": [5.51, -0.72, 8.87], "O63": [8.64, 2.92, 6.92], "Sn64": [5.4, 8.87, 5.83], "Sn65": [10.45, 10.08, 4.61], "Sn66": [9.1, 2.76, 0.29], "Sn67": [3.53, 0.73, 3.95], "Sn68": [3.55, 4.93, 2.71], "Sn69": [5.7, 10.12, 1.67], "Sn70": [0.89, 2.21, 3.1], "Sn71": [9.3, 10.88, 1.84], "Sn72": [7.09, 3.52, 8.0], "Sn73": [5.95, 6.79, 3.45], "Sn74": [2.37, 8.17, 3.92], "Sn75": [1.81, 7.9, 9.37], "Sn76": [9.7, 1.3, 7.5], "Sn77": [2.15, 10.49, 6.96], "Sn78": [0.85, 4.44, 0.28], "Sn79": [6.75, 0.69, 9.56], "Sn80": [0.47, 5.12, 4.43], "Sn81": [0.2, 7.51, 1.44], "Sn82": [3.96, 2.6, 11.47], "Sn83": [10.29, 7.51, 7.21], "Sn84": [8.54, 6.44, 9.51], "Zn85": [8.84, 2.72, 4.95], "Zn86": [5.46, 8.07, 9.18], "Zn87": [2.52, 2.88, 5.98], "Zn88": [5.37, 5.97, 6.77], "Zn89": [6.1, 5.05, 0.19], "Zn90": [3.61, 4.97, 9.21], "Zn91": [3.83, 7.4, 0.88], "Zn92": [5.63, 3.63, 4.93], "Zn93": [4.76, 1.12, 6.81], "Zn94": [10.32, 10.14, 9.84], "Zn95": [1.72, 2.03, 9.06], "Zn96": [7.82, 8.21, 0.88], "Zn97": [8.82, 5.42, 2.09], "Zn98": [2.51, 5.79, 6.59], "Zn99": [2.32, 10.43, 1.28], "Zn100": [7.88, -1.35, 7.1], "Zn101": [8.05, 5.95, 5.42], "Zn102": [3.93, 10.55, 9.74], "Zn103": [11.06, 4.34, 8.01], "Zn104": [6.79, 3.03, 2.44], "Zn105": [7.26, 11.3, 4.49], "Co106": [4.68, 1.55, 1.98]}}, "gap_in_hse06_ev": 2.52, "gap_in_r2scan_ev": 1.28, "levels": [{"charges": "+4/+3", "above_valence_edge_in_hse06_ev": 0.22, "below_conduction_edge_in_hse06_ev": 2.29, "above_valence_edge_in_r2scan_ev": -0.22}, {"charges": "+3/+2", "above_valence_edge_in_hse06_ev": 1.03, "below_conduction_edge_in_hse06_ev": 1.48, "above_valence_edge_in_r2scan_ev": 0.69}, {"charges": "+2/+1", "above_valence_edge_in_hse06_ev": 3.4, "below_conduction_edge_in_hse06_ev": -0.89, "above_valence_edge_in_r2scan_ev": 2.21, "notes_on_hse06": ["Here it lies above the conduction edge, so charge +1 is at best metastable."]}, {"charges": "+1/0", "above_valence_edge_in_hse06_ev": 2.94, "below_conduction_edge_in_hse06_ev": -0.42, "notes_on_hse06": ["Here it lies above the conduction edge, so charge 0 is at best metastable.", "Here the spin changes on the atoms beside the Co, and hardly on the Co itself."]}, {"charges": "+2/0", "above_valence_edge_in_hse06_ev": 3.17, "below_conduction_edge_in_hse06_ev": -0.65, "notes_on_hse06": ["Here it lies above the conduction edge, so charge 0 is at best metastable."]}], "vertical_levels": [{"from_charge": "+4", "to_charge": "+3", "above_valence_edge_in_hse06_ev": 1.14, "below_conduction_edge_in_hse06_ev": 1.37}, {"from_charge": "+3", "to_charge": "+2", "above_valence_edge_in_hse06_ev": 2.2, "below_conduction_edge_in_hse06_ev": 0.32}, {"from_charge": "+2", "to_charge": "+3", "above_valence_edge_in_hse06_ev": -0.06, "below_conduction_edge_in_hse06_ev": 2.58, "notes_on_hse06": ["Here it lies within the valence band."]}, {"from_charge": "+1", "to_charge": "+2", "above_valence_edge_in_hse06_ev": 1.37, "below_conduction_edge_in_hse06_ev": 1.15}], "u_by_charge_in_hse06_ev": {"+3": 0.81, "+2": 2.37}, "states_in_hse06": [{"charge": "+4", "unpaired_electrons": 3, "carriers": "on or beside the defect", "lowest_of_the_charges_tried_at_fermi_levels": "below 0.22 eV", "formation_energy_in_r2scan_ev": -2.58, "correction_included_in_hse06_ev": 2.39, "bonds_of_the_added_Co": "O at 1.66, O at 1.84, O at 1.90, O at 1.97, O at 2.20, O at 2.28 Å", "atoms_with_most_spin": [{"atom": "Co106", "spin": 2.37}, {"atom": "O13", "spin": 0.45, "from_the_added_atom_angstrom": 1.7, "bonds": "Co at 1.66, Zn at 2.08, Zn at 2.30 Å"}, {"atom": "O28", "spin": -0.1, "from_the_added_atom_angstrom": 1.8, "bonds": "Co at 1.84, Sn at 2.08, Zn at 2.09 Å"}], "other_minima": [{"uncorrected_energy_over_this_in_hse06_ev": 0.27, "unpaired_electrons": 3, "carriers": "some trapped elsewhere in the film"}, {"uncorrected_energy_over_this_in_hse06_ev": 0.54, "unpaired_electrons": 3}, {"uncorrected_energy_over_this_in_hse06_ev": 0.58, "unpaired_electrons": 5}], "unpaired_electrons_tried_in_either_method": [1, 3, 5], "starts": {"HSE06": 4, "r²SCAN": 25}, "largest_force_ev_per_angstrom": 0.04, "relaxed_positions_of_atoms_that_moved_over_0.15_angstrom": {"O3": [2.41, 7.17, 2.25], "O4": [10.57, 2.61, 8.99], "O5": [5.5, 1.26, 0.23], "O7": [0.7, 10.92, 8.21], "O10": [2.08, 6.33, 4.65], "O12": [0.49, 2.68, 1.23], "O13": [7.13, 4.37, 0.74], "O14": [8.89, 6.81, 0.38], "O15": [7.6, 5.41, 3.24], "O17": [0.39, 8.43, 3.43], "O18": [4.8, 5.16, 4.12], "O21": [10.0, 0.73, 10.86], "O22": [2.75, 4.37, 1.23], "O23": [6.78, 5.19, 8.83], "O26": [6.11, 1.91, 7.93], "O27": [9.8, 0.89, 5.68], "O28": [5.4, 3.0, 1.98], "O29": [9.71, 4.48, 0.14], "O36": [1.39, 6.86, 7.5], "O38": [4.19, 9.52, 0.64], "O39": [2.85, 1.69, 2.39], "O40": [9.72, 5.73, 8.31], "O41": [9.67, 9.05, 1.25], "O43": [10.71, 8.48, 8.94], "O44": [4.99, 7.65, 7.24], "O46": [6.49, 7.39, 10.23], "O48": [4.79, 6.19, 1.74], "O49": [1.72, 4.07, 9.5], "O57": [2.88, 1.38, 7.58], "O58": [6.79, 7.39, 5.0], "O59": [8.28, 2.05, 1.63], "O60": [7.16, 2.43, 4.47], "O61": [7.75, 2.52, 9.81], "O62": [5.4, -0.59, 8.76], "O63": [8.88, 2.97, 7.03], "Sn64": [5.44, 8.75, 5.71], "Sn66": [9.58, 2.54, 0.06], "Sn68": [3.2, 5.35, 2.95], "Sn72": [7.22, 3.53, 7.89], "Sn73": [5.95, 6.73, 3.31], "Sn74": [2.34, 8.3, 4.03], "Sn76": [9.79, 1.28, 7.63], "Sn78": [0.86, 4.57, 0.51], "Sn81": [0.37, 7.63, 1.55], "Sn82": [3.78, 2.72, 11.6], "Sn84": [8.21, 6.51, 9.39], "Zn85": [8.97, 2.6, 5.08], "Zn86": [5.21, 8.24, 9.04], "Zn88": [5.53, 5.85, 7.1], "Zn89": [5.57, 5.54, 0.02], "Zn90": [3.49, 4.85, 9.12], "Zn91": [3.72, 7.62, 0.83], "Zn93": [4.91, 0.93, 6.83], "Zn94": [10.62, 10.0, 10.03], "Zn97": [8.92, 5.47, 1.77], "Zn101": [8.04, 5.9, 5.25], "Zn102": [3.84, 10.68, 9.67], "Zn104": [7.25, 3.45, 2.85], "Co106": [6.48, 2.86, 0.5]}}, {"charge": "+3", "unpaired_electrons": 4, "carriers": "on or beside the defect", "lowest_of_the_charges_tried_at_fermi_levels": "above 0.22 eV and below 1.03 eV", "formation_energy_in_r2scan_ev": -2.8, "correction_included_in_hse06_ev": 1.59, "bonds_of_the_added_Co": "O at 1.73, O at 1.90, O at 1.93, O at 2.02, O at 2.26 Å", "atoms_with_most_spin": [{"atom": "Co106", "spin": 3.06}, {"atom": "O13", "spin": 0.46, "from_the_added_atom_angstrom": 1.7, "bonds": "Co at 1.73, Zn at 2.00, Zn at 2.17, Zn at 2.20 Å"}, {"atom": "O19", "spin": 0.13, "from_the_added_atom_angstrom": 1.9, "bonds": "Co at 1.90, Zn at 2.00, Sn at 2.08, Zn at 2.10 Å"}], "other_minima": [{"uncorrected_energy_over_this_in_hse06_ev": 0.06, "unpaired_electrons": 2}], "unpaired_electrons_tried_in_either_method": [0, 2, 4], "starts": {"HSE06": 2, "r²SCAN": 25}, "largest_force_ev_per_angstrom": 0.012, "relaxed_positions_of_atoms_that_moved_over_0.15_angstrom": {"O3": [2.4, 6.97, 2.35], "O4": [10.59, 2.56, 8.89], "O5": [5.54, 1.41, 0.36], "O7": [0.56, 10.82, 8.03], "O12": [0.49, 2.63, 1.19], "O13": [7.04, 4.29, 1.0], "O14": [8.78, 6.71, 0.38], "O15": [7.59, 5.72, 3.27], "O17": [0.39, 8.38, 3.44], "O19": [4.73, 4.0, 10.28], "O20": [6.73, 4.7, 6.07], "O21": [10.19, 0.63, 10.83], "O22": [2.68, 4.31, 1.11], "O23": [6.98, 4.83, 9.05], "O24": [0.91, 6.56, 10.76], "O26": [6.07, 2.0, 7.96], "O28": [4.8, 3.38, 2.44], "O29": [9.66, 4.38, 0.11], "O36": [1.35, 6.9, 7.61], "O38": [4.19, 9.57, 0.64], "O40": [9.68, 5.69, 8.27], "O41": [9.66, 8.95, 1.25], "O42": [6.48, 8.51, 2.24], "O44": [4.87, 7.59, 7.19], "O46": [6.45, 7.3, 10.12], "O48": [4.79, 6.3, 1.82], "O49": [1.66, 4.13, 9.44], "O50": [3.84, 4.68, 7.27], "O58": [6.79, 7.54, 5.1], "O59": [8.44, 1.85, 1.62], "O62": [5.4, -0.58, 8.76], "O63": [8.89, 3.0, 6.8], "Sn66": [9.61, 2.43, 0.02], "Sn68": [3.46, 5.06, 2.82], "Sn69": [5.75, 10.26, 1.59], "Sn72": [7.21, 3.56, 7.58], "Sn78": [0.78, 4.54, 0.49], "Sn81": [0.36, 7.55, 1.59], "Sn82": [3.84, 2.69, 11.63], "Sn83": [10.2, 7.39, 7.24], "Sn84": [8.19, 6.45, 9.37], "Zn85": [8.92, 2.61, 4.81], "Zn86": [5.11, 8.15, 9.01], "Zn88": [5.15, 5.83, 6.42], "Zn89": [5.53, 5.67, 0.18], "Zn90": [3.43, 5.0, 9.14], "Zn91": [3.54, 7.72, 0.93], "Zn92": [5.57, 3.55, 4.63], "Zn94": [10.3, 10.09, 9.7], "Zn97": [8.76, 5.35, 1.77], "Zn101": [8.07, 6.03, 5.16], "Zn102": [3.83, 10.67, 9.69], "Zn104": [6.83, 2.82, 2.35], "Co106": [6.48, 3.33, -0.33]}}, {"charge": "+2", "unpaired_electrons": 3, "carriers": "on or beside the defect", "lowest_of_the_charges_tried_at_fermi_levels": "above 1.03 eV", "formation_energy_in_r2scan_ev": -2.1, "correction_included_in_hse06_ev": 0.83, "bonds_of_the_added_Co": "O at 1.91, O at 1.92, O at 1.96, O at 2.17, O at 2.26 Å", "atoms_with_most_spin": [{"atom": "Co106", "spin": 2.66}], "unpaired_electrons_tried_in_either_method": [1, 3], "starts": {"HSE06": 2, "r²SCAN": 19}, "largest_force_ev_per_angstrom": 0.047, "relaxed_positions_of_atoms_that_moved_over_0.15_angstrom": {"O3": [2.41, 6.97, 2.35], "O4": [10.63, 2.55, 8.86], "O5": [5.48, 1.29, 0.37], "O7": [0.54, 10.8, 8.02], "O12": [0.47, 2.65, 1.19], "O13": [7.14, 4.36, 1.04], "O14": [8.91, 6.76, 0.4], "O15": [7.61, 5.76, 3.32], "O19": [4.74, 3.99, 10.31], "O20": [6.73, 4.66, 6.11], "O21": [10.2, 0.66, 10.82], "O22": [2.68, 4.3, 1.12], "O23": [7.02, 4.89, 9.05], "O28": [4.8, 3.38, 2.45], "O29": [9.7, 4.4, 0.01], "O36": [1.39, 6.95, 7.58], "O38": [4.19, 9.52, 0.66], "O40": [9.76, 5.7, 8.26], "O41": [9.66, 8.99, 1.25], "O42": [6.5, 8.51, 2.26], "O44": [4.89, 7.6, 7.24], "O46": [6.55, 7.3, 10.21], "O48": [4.82, 6.3, 1.83], "O49": [1.71, 4.13, 9.43], "O58": [6.76, 7.53, 5.16], "O59": [8.44, 1.88, 1.58], "O61": [7.97, 2.33, 9.58], "O63": [8.85, 2.98, 6.82], "Sn66": [9.61, 2.45, -0.01], "Sn68": [3.48, 5.05, 2.82], "Sn69": [5.75, 10.25, 1.59], "Sn72": [7.21, 3.56, 7.67], "Sn78": [0.8, 4.54, 0.47], "Sn79": [6.82, 0.62, 9.43], "Sn81": [0.34, 7.55, 1.56], "Sn82": [3.87, 2.68, 11.63], "Sn84": [8.28, 6.42, 9.41], "Zn85": [8.92, 2.62, 4.84], "Zn86": [5.21, 8.1, 9.07], "Zn88": [5.2, 5.85, 6.47], "Zn89": [5.76, 5.57, 0.3], "Zn91": [3.58, 7.65, 0.92], "Zn92": [5.59, 3.57, 4.66], "Zn97": [8.73, 5.36, 1.76], "Zn101": [8.06, 6.02, 5.21], "Co106": [6.48, 3.19, -0.32]}}, {"charge": "+1", "unpaired_electrons": 2, "carriers": "on or beside the defect", "formation_energy_in_r2scan_ev": 0.11, "correction_included_in_hse06_ev": 0.28, "bonds_of_the_added_Co": "O at 1.83, O at 1.97, O at 1.98, Sn at 2.54 Å", "atoms_with_most_spin": [{"atom": "Co106", "spin": 2.32}, {"atom": "Sn67", "spin": -0.17, "from_the_added_atom_angstrom": 2.5, "bonds": "O at 2.00, O at 2.07, O at 2.12, O at 2.13, O at 2.15, Co at 2.54 Å"}], "other_minima": [{"uncorrected_energy_over_this_in_hse06_ev": -0.63, "unpaired_electrons": 2, "carriers": "some away from the defect"}, {"uncorrected_energy_over_this_in_hse06_ev": -0.63, "unpaired_electrons": 4, "carriers": "some away from the defect"}], "unpaired_electrons_tried_in_either_method": [0, 2, 4], "starts": {"HSE06": 3, "r²SCAN": 17}, "largest_force_ev_per_angstrom": 0.013, "relaxed_positions_of_atoms_that_moved_over_0.15_angstrom": {"O1": [7.28, -0.39, 0.45], "O4": [10.79, 2.49, 8.42], "O6": [4.28, 2.68, 5.8], "O7": [0.38, 10.51, 7.94], "O20": [6.81, 4.9, 6.54], "O23": [7.06, 5.31, 9.19], "O26": [6.0, 2.15, 8.06], "O30": [8.19, 7.61, 7.64], "O32": [3.47, 6.91, 9.79], "O35": [2.94, 9.81, 2.85], "O38": [4.5, 9.12, 0.34], "O43": [10.36, 8.27, 9.16], "O44": [5.15, 8.0, 7.53], "O46": [7.04, 7.78, 10.13], "O50": [4.16, 5.31, 7.43], "O51": [1.53, 9.47, 5.32], "O55": [0.26, 11.17, 2.82], "O56": [2.59, 1.19, 10.54], "O57": [2.69, 1.31, 7.51], "O58": [6.74, 7.53, 5.12], "O59": [8.36, 1.89, 1.95], "O60": [7.0, 2.3, 4.3], "O62": [5.31, -0.27, 8.7], "Sn67": [3.4, 0.46, 3.9], "Sn72": [7.28, 3.64, 8.06], "Sn79": [6.7, 0.88, 9.55], "Sn84": [8.65, 6.71, 9.48], "Zn86": [5.51, 8.6, 9.32], "Zn87": [2.32, 2.75, 6.07], "Zn88": [5.97, 6.32, 7.69], "Zn89": [6.12, 4.85, 0.25], "Zn92": [5.0, 4.45, 5.91], "Zn93": [4.74, 1.1, 7.04], "Zn94": [10.16, 10.11, 9.78], "Zn98": [2.55, 5.94, 6.65], "Zn99": [1.82, 10.6, 1.35], "Zn102": [3.76, 10.61, 9.83], "Zn104": [6.99, 3.31, 2.63], "Zn105": [7.29, 11.16, 4.42], "Co106": [5.03, 2.4, 4.15]}}, {"charge": "0", "unpaired_electrons": 3, "carriers": "on or beside the defect", "bonds_of_the_added_Co": "O at 1.85, O at 1.97, O at 2.00, Sn at 2.53 Å", "atoms_with_most_spin": [{"atom": "Co106", "spin": 2.43}], "other_minima": [{"uncorrected_energy_over_this_in_hse06_ev": -0.49, "unpaired_electrons": 3, "carriers": "some away from the defect"}, {"uncorrected_energy_over_this_in_hse06_ev": 0.3, "unpaired_electrons": 1, "carriers": "some spread over the cell"}], "unpaired_electrons_tried_in_either_method": [1, 3], "starts": {"HSE06": 5, "r²SCAN": 14}, "largest_force_ev_per_angstrom": 0.016, "relaxed_positions_of_atoms_that_moved_over_0.15_angstrom": {"O1": [7.29, -0.4, 0.43], "O4": [10.78, 2.49, 8.43], "O6": [4.28, 2.71, 5.82], "O7": [0.37, 10.51, 7.94], "O20": [6.81, 4.91, 6.55], "O23": [7.07, 5.3, 9.19], "O26": [6.01, 2.14, 8.05], "O30": [8.2, 7.6, 7.64], "O32": [3.46, 6.9, 9.8], "O35": [2.94, 9.81, 2.84], "O36": [1.4, 7.23, 7.54], "O38": [4.52, 9.11, 0.33], "O43": [10.36, 8.26, 9.16], "O44": [5.17, 7.99, 7.54], "O45": [5.44, 0.1, 3.21], "O46": [7.06, 7.77, 10.12], "O50": [4.16, 5.33, 7.44], "O51": [1.53, 9.47, 5.32], "O55": [0.24, 11.17, 2.81], "O56": [2.59, 1.19, 10.52], "O57": [2.68, 1.31, 7.5], "O58": [6.74, 7.53, 5.13], "O59": [8.35, 1.88, 1.94], "O62": [5.32, -0.28, 8.7], "Sn67": [3.4, 0.48, 3.9], "Sn72": [7.28, 3.64, 8.06], "Sn77": [2.14, 10.35, 7.02], "Sn79": [6.7, 0.87, 9.55], "Sn84": [8.66, 6.7, 9.48], "Zn86": [5.53, 8.6, 9.33], "Zn87": [2.32, 2.74, 6.05], "Zn88": [5.99, 6.32, 7.71], "Zn89": [6.11, 4.86, 0.25], "Zn92": [4.99, 4.47, 5.91], "Zn93": [4.73, 1.1, 7.03], "Zn94": [10.16, 10.11, 9.78], "Zn98": [2.55, 5.94, 6.65], "Zn99": [1.82, 10.61, 1.35], "Zn102": [3.77, 10.6, 9.84], "Zn104": [6.98, 3.29, 2.62], "Zn105": [7.3, 11.15, 4.42], "Co106": [5.05, 2.37, 4.17]}}]}